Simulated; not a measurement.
{"title": "A matched pair for the selective deposition of Ru: Ru(tmm)(CO)₃, with EtOH as the inhibitor, on oxidised Mo and on SiO₂", "precursor": "Ru(tmm)(CO)₃ [tricarbonyl(trimethylenemethane)ruthenium]", "inhibitor": "EtOH [ethanol]", "co-reactant": "H₂ [hydrogen]", "series": ["Selective deposition: Ru(tmm)(CO)₃ [tricarbonyl(trimethylenemethane)ruthenium], after EtOH [ethanol], on two surfaces. The first is each member in turn, and the second is amorphous SiO₂ with 4.1 OH per nm²", "Selective deposition: Ru(tmm)(CO)₃ [tricarbonyl(trimethylenemethane)ruthenium], after each inhibitor, on two surfaces. The first is amorphous MoO₃ with 4.1 OH per nm² (a model of molybdenum's native oxide), and the second is amorphous SiO₂ with 4.1 OH per nm²"], "method": "Plane-wave PAW DFT, on periodic slabs. Learned potentials quenched any glass and proposed the poses and paths, and r²SCAN+rVV10 refined the lowest, so it gives the structures, bond lengths and charges. The other functionals' energies are single points on those structures, with hybrids only where the slab has a gap. A lower pose or path may exist, and only a few sorts of first reaction were searched. On a layer those were up to three sorts at what is left of the surface, and one attack on the inhibitor.", "known_errors": "Such calculations failed our test of whether they predict a measured selectivity. A kinetic rule, which we fixed beforehand, turned their energies into a call of growth on one surface, on the other, or with no selectivity. It was right for 22 of 50 published cases (44%), where always saying “no selectivity” is right for 25. Of the 25 selective cases it got 6 and had 3 backwards, and it called 9 of the other 25 selective. Where all the functionals agreed it was right for 19 of 38. On 24 further cases it got 11, as does that same guess. This tests the slabs, the energies and that rule together, and says nothing of any one energy's accuracy. The simpler comparisons of rates that are given here weren't tested themselves, and neither they nor the methods' agreement should be read as a forecast of whether or where a film grows. Each surface is one small, ideal patch, which is taken to stay as it is. A rate is that of the most reactive site that was found, however scarce, so a face with few such sites can seem as reactive as one with many. Steps, grain boundaries, dirt, later reactions, the precursor's decomposition in the gas and the growth of nuclei are left out, so a ratio of first steps' rates isn't a film's selectivity. This method's transition states missed our check against measurements: r²SCAN+rVV10 put 18 of 19, mostly of small molecules on silicon and metals, lower against the gas than experiments do, and was off by 0.38 eV on average (76% of their mean size, or 3.7 decades in a rate at 250 °C), and rev-vdW-DF2 by 0.30 eV (59%). A second check judged r²SCAN+rVV10's mean errors by pass marks that we fixed beforehand. Its measurements are mostly of small molecules, and its desorptions mostly of weakly bound ones, near 200 K. The 55 free-energy barriers to desorption from metals were 22% off, mostly too high, which passes, but is no better than guessing one value for all (rev-vdW-DF2 was 30% off, mostly too low, and misses). Without Au and Ag r²SCAN+rVV10's error is 32%, which would miss. The 31 on bare oxides and graphite were 18% off, which passes (rev-vdW-DF2 was 29% off, and misses). The 20 prefactors of desorption were 1.5 decades off, mostly too high, which only just passes, but is no better than guessing one value for all. The 16 free-energy barriers to a first reaction on metals were 26% off, mostly too low, which misses (rev-vdW-DF2 was 26% off, mostly too low, and misses). The 14 free-energy barriers to a layer's decomposition on metals were 51% off, mostly too high, which misses, and is no better than guessing one value for all (rev-vdW-DF2 was 50% off, and misses). The worst was four times too high, in a perfect layer that left its fragments no free site, and 3 more layers gave no value. The 10 chances that a precursor reacts at a collision were 4.2 decades off, too high in 8, which misses, and is no better than guessing one value for all (rev-vdW-DF2 was 4.0 decades off, too high in 8, and misses). About half of those references are our estimates from the dose that saturates a face, whereas the calculation is for its best site. The 12 chances that H₂ or CH₄ reacts at a collision with a metal were 1.6 decades off, too high in 12, which passes (rev-vdW-DF2 was 1.0 decades off, too high in 10, and passes). The 43 full layers' densities were 27% off, which misses. On metals the outcome was right for 42 of 43 molecules that react on heating, and 18 of 27 that leave whole, which misses. Another 5 of its slowest cases hadn't ended. No rate was checked for a precursor of Mo, Ru or Hf, on a native oxide, or for any precursor on a layer. The SiO₂ slab isn't in its lowest form. The values here count from the slab as it was prepared, unless they say otherwise.", "definitions": "Energies are electronic ones, in eV, with no zero-point term. A binding energy, a top and a reaction energy count from the surface and the molecule apart, and are negative where they lie lower. A reaction's top is its highest saddle, or what stands in for one, and its products may lie higher still. Its barrier is that top above the whole molecule's bound state, as it's given. No barrier was searched between that state and the gas or a path's start, so the desorption barrier is taken as the binding's size. A reaction's values are those of the site where its path was followed, and its product may lie lower at another. A table of the fastest reaction's rates takes each method's own fastest at each temperature. But on a layer each reaction's way in from the gas was followed too, and gives the top where it's the harder step. A layer's loss counts from the intact layer, with any co-reactant apart. It's that of one of the better-held molecules, so a weaker one may go sooner, and the last ones later. A method that has no value for it is given r²SCAN+rVV10's in the fates. Those and the uptakes are a freshly dosed layer's, before any co-reactant. A star marks what is bound to the surface, and ·H a molecule or ligand that has taken up a hydrogen.", "rates": {"about": "Rates are by transition-state theory, from each named method's energies on r²SCAN+rVV10's structures, with a value for each temperature. The spread is the range of the methods' logarithms. rev-vdW-DF2 and optB88-vdW are close kin, so their agreement shows little. Gases are ideal, with their translation, rigid rotation, symmetry number and spin. Calculated vibrations are r²SCAN+rVV10's harmonic ones, of the whole molecule and of the surface's light atoms that it engages. A small imaginary one counts as real, and any under 50 cm⁻¹ is raised to that. Estimated vibrations come from a rule of ours, which turns a gas's rigid motions into soft vibrations and is fitted to calculated ones, so their prefactors are only typical ones. On 919 calculated states, most of them outside that fit, it misses the free energy's thermal part by 12% on average (about 13-fold in a rate at 280 °C), and by far more with bulky ligands, so it's shifted to match a like calculated state where there is one. For a bulky precursor that is bonded or reacting on an insulator's layer, that shift instead comes from fits of ours to how tightly its structure is held, made on about 4,000 calculated states. With each face left out in turn, they miss those states' thermal part by 5% on average (about threefold in a rate at 250 °C). They're less sure in the most crowded states, and at a top that is no saddle. Every site is taken to cover 0.2 nm², to match the calculated one, to ignore its neighbours and to trap each molecule that strikes it while it's empty. Desorption follows from that by detailed balance. “At once” marks a constant over kT/h, about 10¹³ s⁻¹, where this theory fails and no spread is given. A reaction's rate is how fast an unreacted site is converted for good, if that were its only reaction. A product can fall back until its by-product leaves, or until a further step uses it up, which is assumed to take a second. Only the time that a site spends unreacted is counted, so a rate can exceed that step's. A layer's group that leaves as a molecule counts as lost only once it's in the gas. The rate includes the wait for a molecule, so it can't exceed the collisions, and methods that all reach that limit may still differ on the barrier. Tunnelling, other conformers and a weakly bound molecule's free gliding are left out, so the spread isn't the whole error. These are single steps on an ideal face, and not rates of growth.", "celsius": [150, 250, 350], "pressures_Pa": {"precursor": 10, "inhibitor": 100, "co-reactant": 100}}, "surfaces": {"oxidised Mo": {"is": "amorphous MoO₃ with 4.1 OH per nm² (a model of molybdenum's native oxide)", "note": "This is one patch of 1.5 nm² of one glass, whose sites differ from each other and from other patches'. It has a hollow about 5 Å deep. All of its Mo is Mo(VI), where a real native oxide has lower oxides and the metal beneath it, which can take or give electrons.", "slab's_band_edges_from_the_vacuum_eV": {"r²SCAN+rVV10": {"highest_filled": -8.36, "lowest_empty": -6.07}, "HSE06-D3(BJ)": {"highest_filled": -9.15, "lowest_empty": -5.84}}}, "SiO₂": {"is": "amorphous SiO₂ with 4.1 OH per nm²", "note": "This is one patch of 1.5 nm² of one glass, whose sites differ from each other and from other patches'. It has strained small rings, and hollows about 5 Å deep.", "its_form_here": "These are the values of another form of the surface, 0.02 eV below the prepared one in r²SCAN+rVV10, to which it relaxed once a molecule was taken off.", "slab's_band_edges_from_the_vacuum_eV": {"r²SCAN+rVV10": {"highest_filled": -7.92, "lowest_empty": -1.73}, "HSE06-D3(BJ)": {"highest_filled": -8.86, "lowest_empty": -1.55}}}}, "precursor_on_the_clean_surfaces": {"oxidised Mo": {"cell": "1.46 nm², 105 atoms before the gas, 1×1 k-points and 540 eV", "doubts": ["Some of these results are doubtful; see the notes after them."], "whole_molecule": {"held_by": "1 hydrogen bond between its O and the face's H", "shortest_distances_Å": {"its O to the face's H": 2.04}, "bader_charge_of_the_bound_molecule_e": 0.03, "binding_energy_eV": {"r²SCAN+rVV10": -0.77, "rev-vdW-DF2": -0.65, "optB88-vdW": -0.91, "HSE06-D3(BJ)": -0.72, "spread": "0.26 eV (34%)"}, "vibrations": "calculated", "desorption": {"log10_prefactor_per_second_at_250_C": 17.3, "log10_rate_constant_per_second": {"r²SCAN+rVV10": [9.4, 10.9, 11.9], "rev-vdW-DF2": [10.8, 12.0, 12.9], "optB88-vdW": [7.7, 9.6, 10.8], "HSE06-D3(BJ)": [10.0, 11.4, 12.4], "spread": [3.1, 2.4, 2.1]}}}, "fastest_reaction_by_r²SCAN+rVV10_at_250_C": {"equation": "O–H* + Ru(tmm)(CO)₃ → O–Ru(CO)₃(tmm·H)*", "doubts": ["Some of these results are doubtful; see the notes after them."], "sort": "addition of the face's O–H to its tmm ligand and its Ru", "lengths_at_its_top_Å": {"O–H, parting": 1.34, "H–C, forming": 1.38, "Ru–O, forming": 3.14}, "bader_charge_of_the_gas's_atoms_at_its_end_e": 0.81, "reaction_energy_eV": {"r²SCAN+rVV10": -1.53, "rev-vdW-DF2": -1.27, "optB88-vdW": -1.55, "HSE06-D3(BJ)": -1.53, "ωB97M-V": -1.63, "spread": "0.36 eV (24%)"}, "vibrations": "calculated", "log10_prefactor_per_second_at_250_C": 12.9, "notes_on_the_results": {"doubts": ["Its reaction energy is that of a lower form of the product, to which no way was calculated."]}}, "other_reactions": [{"equation": "Ru(tmm)(CO)₃ → C₇H₅O₃Ru* + H*, by C–H scission", "r²SCAN+rVV10": {"reaction_energy_eV": -1.22}, "notes_on_the_results": {"doubts": ["No path was found."]}}, {"equation": "Ru(tmm)(CO)₃ → Ru(tmm)(CO)₂* + CO", "doubts": ["Its top is the highest structure on the lowest way through all that DFT's search calculated, and may be no true saddle."], "r²SCAN+rVV10": {"reaction_energy_with_the_by_product_in_the_gas_eV": 0.41}}], "notes_on_the_results": {"doubts": ["D3's coefficients for Mo switch near these structures, by a step of about 0.18 eV for each such atom, so HSE06-D3(BJ)'s values are less sure."]}}, "SiO₂": {"whole_molecule": {"held_by": "1 hydrogen bond between its O and the face's H", "shortest_distances_Å": {"its O to the face's H": 2.04}, "bader_charge_of_the_bound_molecule_e": 0.04, "binding_energy_eV": {"r²SCAN+rVV10": -0.86, "rev-vdW-DF2": -0.73, "optB88-vdW": -1.06, "HSE06-D3(BJ)": -0.93, "ωB97M-V": -0.89, "spread": "0.33 eV (38%)"}, "vibrations": "calculated", "desorption": {"log10_prefactor_per_second_at_250_C": 17.6, "log10_rate_constant_per_second": {"r²SCAN+rVV10": [8.8, 10.5, 11.6], "rev-vdW-DF2": [10.3, 11.7, 12.7], "optB88-vdW": [6.3, 8.5, 9.9], "HSE06-D3(BJ)": [7.9, 9.8, 11.0], "ωB97M-V": [8.4, 10.2, 11.4], "spread": [4.0, 3.2, 2.8]}}}, "fastest_reaction_by_r²SCAN+rVV10_at_250_C": {"equation": "O–H* + Ru(tmm)(CO)₃ → O–Ru(CO)₃(tmm·H)*", "doubts": ["Some of these results are doubtful; see the notes after them."], "sort": "addition of the face's O–H to its tmm ligand and its Ru", "lengths_at_its_top_Å": {"O–H, parting": 1.51, "H–C, forming": 1.3, "Ru–O, forming": 3.41}, "bader_charge_of_the_gas's_atoms_at_its_end_e": 0.73, "reaction_energy_eV": {"r²SCAN+rVV10": -1.23, "rev-vdW-DF2": -1.05, "optB88-vdW": -1.39, "HSE06-D3(BJ)": -1.19, "ωB97M-V": -1.33, "spread": "0.34 eV (28%)"}, "vibrations": "calculated", "log10_prefactor_per_second_at_250_C": 12.0, "notes_on_the_results": {"doubts": ["By r²SCAN+rVV10 at 250 °C its product mostly falls back, so its rate rests on the assumed further step, and would be higher if that is quicker.", "Its reaction energy is that of a lower form of the product, to which no way was calculated."]}}, "other_reactions": [{"equation": "Ru(tmm)(CO)₃ → Ru(tmm)(CO)₂* + CO", "doubts": ["Some of these results are doubtful; see the notes after them."], "r²SCAN+rVV10": {"reaction_energy_with_the_by_product_in_the_gas_eV": 0.93}, "notes_on_the_results": {"doubts": ["Its saddle is very loose, or another motion's."]}}]}}, "inhibitor_on_the_clean_surfaces": {"oxidised Mo": {"cell": "1.46 nm², 105 atoms before the gas, 1×1 k-points and 540 eV", "doubts": ["Some of these results are doubtful; see the notes after them."], "whole_molecule": {"held_by": "2 hydrogen bonds between its O and the face's H and 1 hydrogen bond between its H and the face's O", "shortest_distances_Å": {"its O to the face's H": 1.65, "its H to the face's O": 1.81}, "bader_charge_of_the_bound_molecule_e": 0.07, "binding_energy_eV": {"r²SCAN+rVV10": -1.16, "rev-vdW-DF2": -1.1, "optB88-vdW": -1.2, "HSE06-D3(BJ)": -1.07, "ωB97M-V": -1.02, "spread": "0.18 eV (16%)"}, "vibrations": "calculated", "desorption": {"log10_prefactor_per_second_at_250_C": 17.1, "log10_rate_constant_per_second": {"r²SCAN+rVV10": [4.5, 6.9, 8.5], "rev-vdW-DF2": [5.3, 7.5, 9.1], "optB88-vdW": [4.0, 6.5, 8.2], "HSE06-D3(BJ)": [5.6, 7.8, 9.3], "ωB97M-V": [6.2, 8.3, 9.7], "spread": [1.5]}}}, "fastest_reaction_by_r²SCAN+rVV10_at_250_C": {"equation": "OH* + EtOH → OEt* + H₂O", "sort": "condensation of its O–H with the face's O–H group", "lengths_at_its_top_Å": {"O–H, parting": 1.3, "H–O, forming": 1.12, "Mo–O, forming": 1.97}, "vibrations": "calculated", "log10_prefactor_per_second_at_250_C": 12.6}, "other_reactions": [{"equation": "EtOH → OEt* + H*, by O–H scission", "doubts": ["Some of these results are doubtful; see the notes after them."], "notes_on_the_results": {"doubts": ["At 250 °C its product mostly falls back.", "Another proposed path, which might be lower, came to nothing in DFT."]}}], "notes_on_the_results": {"doubts": ["D3's coefficients for Mo switch near these structures, by a step of about 0.17 eV for each such atom, so HSE06-D3(BJ)'s values are less sure."]}}, "SiO₂": {"whole_molecule": {"held_by": "1 hydrogen bond between its O and the face's H and 1 hydrogen bond between its H and the face's O", "shortest_distances_Å": {"its O to the face's H": 1.59, "its H to the face's O": 1.91}, "bader_charge_of_the_bound_molecule_e": 0.04, "binding_energy_eV": {"r²SCAN+rVV10": -1.0, "rev-vdW-DF2": -0.98, "optB88-vdW": -1.11, "HSE06-D3(BJ)": -1.01, "ωB97M-V": -0.96, "spread": "0.15 eV (15%)"}, "vibrations": "calculated", "desorption": {"log10_prefactor_per_second_at_250_C": 17.0, "log10_rate_constant_per_second": {"r²SCAN+rVV10": [6.3, 8.3, 9.7], "rev-vdW-DF2": [6.5, 8.5, 9.9], "optB88-vdW": [5.0, 7.3, 8.8], "HSE06-D3(BJ)": [6.1, 8.2, 9.6], "ωB97M-V": [6.7, 8.7, 10.0], "spread": [1.7, 1.4, 1.2]}}}, "fastest_reaction_by_r²SCAN+rVV10_at_250_C": {"equation": "OH* + EtOH → OEt* + H₂O", "doubts": ["Some of these results are doubtful; see the notes after them."], "sort": "condensation of its O–H with the face's O–H group", "lengths_at_its_top_Å": {"O–H, parting": 1.16, "Si–O, forming": 1.79, "H–O, forming": 1.18}, "desorption_barrier_of_the_by_product_eV": "The products lie under 0.1 eV higher apart than where the path ended, which may be a strained state.", "vibrations": "calculated", "log10_prefactor_per_second_at_250_C": 11.5, "notes_on_the_results": {"doubts": ["A stretch of its way has no located saddle, and a higher one may lie there.", "One of its bonds parts where no saddle was located, so its saddle is that of another stage."]}}, "other_reactions": [{"equation": "EtOH → OEt* + H*, by O–H scission, opening one of the face's Si–O bonds", "notes_on_the_results": {"doubts": ["At 250 °C its product mostly falls back.", "A path with a saddle 0.37 eV lower was passed over, for its poorer product or its other stages."]}}]}}, "inhibitor_layers": {"oxidised Mo": {"form": "a layer of C₂H₅O from EtOH, held by O–Mo bonds, in place of some of the face's OH (EtOH + OH* → C₂H₅O* + H₂O)", "doubts": ["Some of these results are doubtful; see the notes after them."], "molecules_in_the_cell": 5, "molecules_per_nm2": 3.4, "bonds_to_the_face": {"O–Mo": {"for_each_molecule": 1.2, "mean_Å": 1.92}}, "share_of_the_face_hidden_from_above": 0.58, "widest_opening_from_above_Å": 3.5, "widest_opening_with_one_missing_Å": 5.2, "face's_protons_left_in_the_cell": {"O–H": 1}, "energy_of_adding_the_first_eV": {"r²SCAN+rVV10": -0.36, "rev-vdW-DF2": -0.35, "optB88-vdW": -0.41, "HSE06-D3(BJ)": -0.39, "ωB97M-V": -0.34, "spread": "0.07 eV (19%)"}, "loss_by_heat": {"equation": "C₂H₅O* → C₂H₄O + H*", "doubts": ["Some of these results are doubtful; see the notes after them."], "reaction_energy_with_the_by_product_in_the_gas_eV": {"r²SCAN+rVV10": 1.26, "rev-vdW-DF2": 1.47, "optB88-vdW": 1.59, "HSE06-D3(BJ)": 0.96, "spread": "0.63 eV (50%)"}, "vibrations": "calculated and estimated", "log10_rate_per_molecule_per_second": {"r²SCAN+rVV10": [-0.4, 4.1], "rev-vdW-DF2": [0.8, 3.2, 4.9], "optB88-vdW": [0.2, 2.9, 4.7], "HSE06-D3(BJ)": [-0.6, 2.1, 3.9]}, "notes_on_the_results": {"doubts": ["A constrained structure stands in for its transition state, so its rate is rough.", "D3's coefficients for Mo switch near these structures, by a step of about 0.17 eV for each such atom, so HSE06-D3(BJ)'s values are less sure.", "The layer is crowded, in that its weakest molecule gains 0.3 eV less than a lone one in r²SCAN+rVV10. Any one molecule's loss can relieve that, so a fast loss may only thin the layer."]}}, "loss_by_H₂": {"equation": "C₂H₅O* + H₂ → EtOH + H*", "doubts": ["Some of these results are doubtful; see the notes after them."], "reaction_energy_with_the_by_product_in_the_gas_eV": {"r²SCAN+rVV10": 1.77, "rev-vdW-DF2": 1.66, "optB88-vdW": 1.85, "HSE06-D3(BJ)": 1.57, "ωB97M-V": 1.84, "spread": "0.28 eV (16%)"}, "vibrations": "calculated", "log10_rate_per_molecule_per_second": {"r²SCAN+rVV10": [-14.3, -10.9, -8.6], "rev-vdW-DF2": [-14.7, -11.1, -8.8], "optB88-vdW": [-15.1, -11.4, -9.1], "HSE06-D3(BJ)": [-15.7, -12.1, -9.6], "ωB97M-V": [-16.4, -12.7, -10.1], "spread": [2.1, 1.5]}, "notes_on_the_results": {"doubts": ["D3's coefficients for Mo switch near these structures, by a step of about 0.17 eV for each such atom, so HSE06-D3(BJ)'s values are less sure.", "The layer is crowded, in that its weakest molecule gains 0.3 eV less than a lone one in r²SCAN+rVV10. Any one molecule's loss can relieve that, so a fast loss may only thin the layer."]}}, "notes_on_the_results": {"doubts": ["D3's coefficients for Mo switch near these structures, by a step of about 0.17 eV for each such atom, so HSE06-D3(BJ)'s values are less sure."]}}, "SiO₂": {"form": "a layer of C₂H₅O from EtOH, held by O–Si bonds, in place of some of the face's OH (EtOH + OH* → C₂H₅O* + H₂O)", "molecules_in_the_cell": 5, "molecules_per_nm2": 3.4, "height_Å": 2.1, "bonds_to_the_face": {"O–Si": {"for_each_molecule": 1.0, "mean_Å": 1.61}}, "hydrogen_bonds": {"the face's O–H to its O": {"for_each_molecule": 0.2, "mean_Å": 2.04}}, "share_of_the_face_hidden_from_above": 0.62, "widest_opening_from_above_Å": 4.2, "widest_opening_with_one_missing_Å": 4.8, "face's_protons_left_in_the_cell": {"O–H": 1}, "energy_of_adding_the_first_eV": {"r²SCAN+rVV10": -0.2, "rev-vdW-DF2": -0.21, "optB88-vdW": -0.29, "HSE06-D3(BJ)": -0.23, "ωB97M-V": -0.24, "spread": "0.09 eV (45%)"}, "loss_by_heat": {"equation": "C₂H₅O* + H* → EtOH", "doubts": ["Some of these results are doubtful; see the notes after them."], "reaction_energy_with_the_by_product_in_the_gas_eV": {"r²SCAN+rVV10": 2.22, "rev-vdW-DF2": 2.04, "optB88-vdW": 2.22, "HSE06-D3(BJ)": 2.13, "ωB97M-V": 2.23, "spread": "0.19 eV (9%)"}, "vibrations": "calculated", "log10_rate_per_molecule_per_second": {"r²SCAN+rVV10": [-8.2, -3.4, -0.4], "rev-vdW-DF2": [-6.0, 0.8], "optB88-vdW": [-8.2, -3.4, -0.2], "HSE06-D3(BJ)": [-7.1, -2.7, 0.0], "ωB97M-V": [-8.3, -3.6, -0.7]}, "notes_on_the_results": {"doubts": ["Another proposed path, which might be lower, came to nothing in DFT.", "The step C₂H₅O* + H* → EtOH uses up a cell's 1 remaining acidic H, so by itself it can take at most 1 of its 5 molecules, and only thins the layer."]}}, "loss_by_H₂": {"equation": "C₂H₅O* + H₂ → EtOH + H*", "doubts": ["Some of these results are doubtful; see the notes after them."], "reaction_energy_with_the_by_product_in_the_gas_eV": {"r²SCAN+rVV10": 1.33, "rev-vdW-DF2": 1.22, "optB88-vdW": 1.37, "HSE06-D3(BJ)": 1.21, "ωB97M-V": 1.31, "spread": "0.16 eV (12%)"}, "vibrations": "calculated", "log10_rate_per_molecule_per_second": {"r²SCAN+rVV10": [-22.4, -17.4, -14.0], "rev-vdW-DF2": [-21.8, -16.9, -13.6], "optB88-vdW": [-22.5, -17.4, -14.0], "HSE06-D3(BJ)": [-22.2, -17.2, -13.8], "ωB97M-V": [-23.6, -18.4, -14.8], "spread": [1.5, 1.2]}, "notes_on_the_results": {"doubts": ["One of its bonds parts where no saddle was located, so its saddle is that of another stage."]}}, "notes_on_the_results": {"doubts": ["By r²SCAN+rVV10 this form wouldn't be taken up in 100 s at 100 Pa and then stay for a second, between 100 and 300 °C, so the layer may not form."]}}}, "precursor_on_a_full_layer": {"oxidised Mo": {"note": "These take the layer as given, though r²SCAN+rVV10 doesn't show it to stay at 250 or 350 °C.", "cell": "1.46 nm², with 135 atoms in the slab and its layer, 1×1 k-points and a cutoff of 540 eV", "doubts": ["Some of these results are doubtful; see the notes after them."], "not_searched": ["The clean face's reaction Ru(tmm)(CO)₃ → C₇H₅O₃Ru* + H*, by C–H scission wasn't searched here."], "whole_molecule": {"held_by": "no bond or hydrogen bond, going by distances", "shortest_distances_Å": {"its H to the face's O": 2.31}, "height_of_its_Ru_above_the_undisturbed_layer's_highest_heavy_atom_Å": -0.5, "bader_charge_of_the_bound_molecule_e": 0.02, "binding_energy_eV": {"r²SCAN+rVV10": -0.71, "rev-vdW-DF2": -0.57, "optB88-vdW": -0.95, "HSE06-D3(BJ)": -0.76, "spread": "0.38 eV (54%)"}, "vibrations": "estimated", "desorption": {"log10_prefactor_per_second_at_250_C": 17.6, "log10_rate_constant_per_second": {"r²SCAN+rVV10": [10.4, 11.8, 12.7], "rev-vdW-DF2": [12.1, "at once", "at once"], "optB88-vdW": [7.6, 9.5, 10.8], "HSE06-D3(BJ)": [9.8, 11.3, 12.3], "spread": [4.5, null, null]}}}, "other_reactions": [{"equation": "[C₂H₅O]* + Ru(tmm)(CO)₃ → [C₂H₅O]Ru(tmm)(CO)₂* + CO, where the inhibitor's group is in square brackets", "r²SCAN+rVV10": {"reaction_energy_with_the_by_product_in_the_gas_eV": 1.3}, "notes_on_the_results": {"doubts": ["It rises to its products, with no saddle."]}}], "notes_on_the_results": {"doubts": ["D3's coefficients for Mo switch near these structures, by a step of about 0.17 eV for each such atom, so HSE06-D3(BJ)'s values are less sure."]}}, "SiO₂": "It wasn't calculated, since this layer isn't shown to stay at any of these temperatures, by any of the methods."}, "precursor_on_a_layer_with_one_molecule_missing": {"oxidised Mo": {"note": "These take the layer as given, though r²SCAN+rVV10 doesn't show it to stay at 250 or 350 °C.", "cell": "1.46 nm², with 129 atoms in the slab and its layer, 1×1 k-points and a cutoff of 540 eV", "doubts": ["Some of these results are doubtful; see the notes after them."], "not_searched": ["The clean face's reaction Ru(tmm)(CO)₃ → C₇H₅O₃Ru* + H*, by C–H scission wasn't searched here."], "whole_molecule": {"held_by": "no bond or hydrogen bond, going by distances", "shortest_distances_Å": {"its H to the face's O": 2.41}, "height_of_its_Ru_above_the_undisturbed_layer's_highest_heavy_atom_Å": -0.2, "bader_charge_of_the_bound_molecule_e": 0.01, "binding_energy_eV": {"r²SCAN+rVV10": -0.66, "rev-vdW-DF2": -0.56, "optB88-vdW": -0.91, "HSE06-D3(BJ)": -0.79, "spread": "0.35 eV (53%)"}, "vibrations": "estimated", "desorption": {"log10_prefactor_per_second_at_250_C": 17.6, "log10_rate_constant_per_second": {"r²SCAN+rVV10": [11.1, 12.3, "at once"], "rev-vdW-DF2": [12.2, "at once", "at once"], "optB88-vdW": [8.0, 9.9, 11.1], "HSE06-D3(BJ)": [9.5, 11.0, 12.1], "spread": [4.2, null, null]}}}, "other_reactions": [{"equation": "O–H* + Ru(tmm)(CO)₃ → O–Ru(CO)₃(tmm·H)*, at another place", "doubts": ["Some of these results are doubtful; see the notes after them."], "notes_on_the_results": {"doubts": ["Its saddle wasn't followed down to the reactants and the products.", "The single point of the reaction's top lies 0.09 eV below the run that made its structure, so the two are probably in different electronic states."]}}], "notes_on_the_results": {"doubts": ["D3's coefficients for Mo switch near these structures, by a step of about 0.17 eV for each such atom, so HSE06-D3(BJ)'s values are less sure."]}}, "SiO₂": "It wasn't calculated, since this layer isn't shown to stay at any of these temperatures, by any of the methods."}, "comparison": {"about": "These are calculated steps on ideal slabs, and no forecast of whether or where a film grows, even where the methods agree. A rule that we built on such steps called 22 of 50 published cases of selective deposition rightly (44%), where always saying “no selectivity” gets 25. What follows comes from the same states as the rates above. The precursor's uptake is how often an empty site gains it for at least a second. Where the bound molecule stays that long, every collision is assumed to count, less any that a calculated saddle before that state turns back. Otherwise it's the collisions times the chance of its likeliest reaction that leaves its central atom there. It has a range where a product can fall back or carry that atom off, or where the whole molecule, if it ignored its neighbours, would fill most sites but leaves within a second, as the further step that uses that state up takes a second or no time. Where r²SCAN+rVV10 has a by-product leave within that second, its calculated exit is the further step, and gives no range. By our own criterion the inhibitor stays where a lone molecule takes the layer's form within 100 s at 100 Pa, and then can't return to the gas within a second. A form that loses an H to a metal, or an acidic one to a bare metallic nitride's N or a metal's adsorbed O (whose hop to the metal is assumed), stays instead unless it's over 0.2 eV uphill in free energy, with that H adsorbed or gone as H₂ at 0.1 Pa, and always where we lack the H's energy. The layer is then taken to be complete, unless heat removes one of its molecules, or takes one over the top of a scission on a metal (other than a β hydrogen's), within a second, which may only thin it, and the precursor then has no rate. Nor has it where a form that wouldn't last crosses such a top, or loses one of two fragments other than H, sooner than it returns to the gas. Otherwise, where no form stays the surface is taken to be clean, though a few molecules may still break there, and where only another form does, whose layer wasn't calculated, the precursor has no rate. A layer is full by our own cut-off on what a further molecule gains, and a missing molecule's site is as it was before the inhibitor came. Further bonds, cross-links and reactions of a molecule's leftover ligands are left out, and only a few sorts of loss were searched. A form that has given off a by-product is assumed not to return, though on a hydroxylated oxide it might, by taking a neighbouring OH's proton.", "the_inhibitor's_fate": {"oxidised Mo": {"r²SCAN+rVV10": ["stays", "thins or decomposes", "thins or decomposes"], "rev-vdW-DF2": ["thins or decomposes", "thins or decomposes", "thins or decomposes"], "optB88-vdW": ["thins or decomposes", "thins or decomposes", "thins or decomposes"], "HSE06-D3(BJ)": ["stays", "thins or decomposes", "thins or decomposes"], "ωB97M-V": ["stays", "thins or decomposes", "thins or decomposes"]}, "SiO₂": {"r²SCAN+rVV10": ["reacts too slowly to stay", "reacts too slowly to stay", "reacts too slowly to stay"], "rev-vdW-DF2": ["reacts too slowly to stay", "reacts too slowly to stay", "reacts too slowly to stay"], "optB88-vdW": ["reacts too slowly to stay", "reacts too slowly to stay", "reacts too slowly to stay"], "HSE06-D3(BJ)": ["reacts too slowly to stay", "reacts too slowly to stay", "reacts too slowly to stay"], "ωB97M-V": ["reacts too slowly to stay", "reacts too slowly to stay", "reacts too slowly to stay"]}}, "log10_of_the_precursor's_uptake_on_oxidised Mo_over_that_on_SiO₂": {"without the inhibitor": {"r²SCAN+rVV10": [2.4, 2.9, "0.5 to 4.7"], "rev-vdW-DF2": [1.7, "0.9 to 2.7", "-1.0 to 5.1"], "optB88-vdW": [-0.1, "0.0 to 1.7", "-1.5 to 3.8"], "HSE06-D3(BJ)": [2.7, "2.1 to 3.6", "0.1 to 5.5"], "spread": [2.8, 2.9, 2.0]}}, "at_250_C": {"the inhibitor": "By r²SCAN+rVV10, on oxidised Mo the inhibitor thins or decomposes, and on SiO₂ it reacts too slowly to stay. On oxidised Mo heat removes a better-held molecule of the layer in very roughly 10^-2 s (C₂H₅O* → C₂H₄O + H*, +1.3 eV), which may only thin it, as it's crowded. What that leaves can differ from the calculated gap. On SiO₂ the inhibitor would react in about 10^2.5 s, so a longer dose or a slightly lower barrier would leave some of it.", "without the inhibitor": "By r²SCAN+rVV10, on oxidised Mo the precursor is taken up by reacting (O–H* + Ru(tmm)(CO)₃ → O–Ru(CO)₃(tmm·H)*), at about 10^-1 s⁻¹. On oxidised Mo a reaction whose path wasn't found could be faster. On SiO₂ the precursor is taken up by reacting (O–H* + Ru(tmm)(CO)₃ → O–Ru(CO)₃(tmm·H)*), at about 10^-4 s⁻¹. Its calculated uptake is at least tenfold faster on oxidised Mo by r²SCAN+rVV10 and HSE06-D3(BJ), but left undecided between the two by rev-vdW-DF2 and optB88-vdW."}}, "run_times": {"about": "Measured hours of all the calculations that this pair draws on, most of which other records share. A card is a GPU.", "programs": ["dft", "dft", "PET-MAD-S 1.6.0", "simple-dftd3 1.7"], "r²SCAN+rVV10": {"core_hours": 1783.27}, "rev-vdW-DF2": {"core_hours": 63.64}, "optB88-vdW": {"core_hours": 63.99}, "HSE06-D3(BJ)": {"core_hours": 360.16, "card_hours": 0.2}, "ωB97M-V": {"core_hours": 360.72, "card_hours": 0.38}, "searches, and other runs": {"core_hours": 722.87, "card_hours": 0.42}}}